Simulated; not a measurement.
{"formula": "RbVCl3", "space_group": "P6_3/mmc", "property": "band gap", "method": {"name": "HSE06, without phonons or spin–orbit coupling", "program": "dft", "known_error": "In our tests on 44 magnetic insulators of 3d metals, HSE06 missed the measured gap, mostly an edge of absorption, by 0.7 eV on average, and was usually too wide."}, "notes": ["Whether the gap is direct is judged in the zone of the magnetic cell, which is twice as large as the crystal's primitive cell and folds its bands.", "Excitations within a partly filled d shell can absorb light far below this gap.", "The remaining notes are on the crystal's structure and ground state.", "r²SCAN+U+rVV10 can choose the wrong magnetic order, or give one to a crystal that really has none."], "values": {"band_gap_eV": 4.38, "gap_type": "indirect, but nearly direct", "least_direct_gap_eV": 4.41, "sizes_of_the_largest_moments_within_atomic_spheres_μB": {"V": 2.43}}, "measured": ["Measured: ordered moment 2.31 μB (for V, extrapolated to 0 K, by neutron scattering).", "Measured: ordered moment 2.3 μB (for V, extrapolated to 0 K)."], "structure": {"cell": {"a": 6.988, "c": 5.953}, "sites": [["Rb", "2c", "1/3", "2/3", 0.25], ["V", "2a", 0, 0, 0], ["Cl", "6h", 0.8361, 0.6722, 0.25]], "relaxed_in": "r²SCAN+U+rVV10 (U = 1 eV on V)", "starting_structure": "a measured one from the Crystallography Open Database"}, "ground_state": {"method": "r²SCAN+U+rVV10", "program": "dft", "energy_above_hull_meV_per_atom": 0, "band_gap_eV": 3.34, "magnetic_order": "antiferromagnetic"}, "run_times": {"this_property": ["HSE06 single point with band energies (20 atoms, 18 k-points, bands at 9 k-points, spin-polarised): 48 s on 16 vCPUs (AMD EPYC)."]}}